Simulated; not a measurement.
{"material": "amorphous SiO₂/largely crystalline HfO₂ with an oxide layer of 50% In and 50% Mo", "family": "dipole layers between amorphous silica and largely crystalline hafnia", "design": {"dopant": "Mo", "codopant": "In", "share": 50}, "added_cations_1e14_per_cm2": {"In": 3.63, "Mo": 3.63}, "method": "Learned potentials made this structure. NEP89 quenched the two films, and PET-MAD relaxed them, and then, with every mass set to 25 u, melted the middle of the stack at 5000 K, held it at 3200 K for 4.5 ps, cooled it to 1400 K in 9 ps and then to 100 K, and relaxed it. r²SCAN at 500 eV (PAW, Γ point, dipole correction) then relaxed it for up to 12 steps, towards 0.12 eV/Å. Atoms tagged 0 stayed where the potentials put them, and those tagged 2 moved as one body. The undoped stacks' and crystalline oxides' values were calculated beforehand in the DFT code, with the same PAW files. A threshold shift is the vacuum step of a blank, which is the same stack with a layer of HfO₂, less this stack's.", "check_against_measurements": "This method missed its check: for six elements, differences between mean shifts were 0.32 V off, where 0.25 was allowed and predicting no change gives 0.44. That supports a large change's direction, and not its size. The other quantities are unchecked. No measured shift was compared for In. No measured shift was compared for Mo.", "limits": "There is no silicon channel, gate metal or fixed charge, and the layer was put at the interface by hand. The potentials have no explicit long-range electrostatics. PET-MAD's energies favour large dipoles more than r²SCAN's do, so it probably exaggerates differences between layers. The slab's free faces can set its gap. The melt's height is fixed by an assumed volume for each oxide, which the added thickness mostly repeats.", "note": "This is one small glass. Its step scatters from glass to glass by 0.6 to 1.2 V, depending on the layer, so only the mean of many is a prediction. A state's shares are as the DFT code divides it among the atoms, and another division would give other shares.", "zero_of_the_shifts": "The blank only adds HfO₂ to HfO₂, which should shift nothing, yet its vacuum step lies 0.26 ± 0.05 V from that of the stack with no layer, for an unknown cause. So the zero of these shifts is unsure by about that much, and those from the blank were mostly more negative than the measured ones. This layer's mean shift is negative from the blank and positive from the stack with no layer, so the calculation doesn't show which way it moves a threshold.", "threshold_shift_of_all_cells_V": {"mean": -0.236, "standard_error": 0.079, "cells": 126, "mean_from_the_stack_with_no_layer": 0.022}, "r2SCAN": {"vacuum_step_hafnia_less_silica_eV": -1.532, "slab_gap_eV": 2.654, "highest_filled_state_shares": {"Si": 0.0, "O": 0.96, "Hf": 0.04, "In": 0.0, "Mo": 0.0}, "lowest_empty_state_shares": {"Si": 0.0, "O": 0.4, "Hf": 0.04, "In": 0.02, "Mo": 0.54}, "threshold_shift_V": 0.113, "largest_force_left_eV_per_angstrom": 0.068, "dopants": {"In": {"effective_coordination_number": 4.68, "oxygen_bond_angstrom": 2.122, "share_of_its_oxygens_on_Si": 0.21, "share_of_its_oxygens_on_Hf": 0.57}, "Mo": {"effective_coordination_number": 3.89, "oxygen_bond_angstrom": 1.774, "share_of_its_oxygens_on_Si": 0.06, "share_of_its_oxygens_on_Hf": 0.62}}, "Si_O_Si_bridges": 44, "oxygens_on_one_Si": 8, "O_O_bonds": 0}, "structure_from_the_learned_potentials": {"cell_angstrom": [10.5, 10.5, 30.0], "elements": "Si O O Si Si Si Si O O Si Si O Si O O O O O O Si O O Si O O O O Si O Si O Si O O O O O O Si O O O Si O Si O Si Si O Si O Si Si O O Si O O O O O O O Si O Si O O O O O O O O O Hf Hf Hf O O O Hf O Hf O Hf O Hf Hf Hf O O O Hf O O Hf Hf O O Hf Hf O O O Hf O O Hf O O Hf O O O O O Hf Hf O O Hf O O Hf O O Hf Hf O O O O O O O O O O O Hf O O O O O O O O In O Mo O O O Mo Mo O In O O O O O In Mo O O In O", "tags": "00011000001101010111011001100101111101110100111110001101111001001010101012121222221222212211211211212121112211121121212211221222211121121121112211111111111111111111111111", "positions_angstrom": [[0.76, 0.581, 5.974], [4.452, 4.374, 8.139], [8.65, 3.185, 6.863], [3.509, 5.73, 13.873], [9.872, 5.496, 10.21], [4.683, 7.5, 6.673], [5.706, 1.906, 6.066], [0.191, 9.733, 6.68], [2.17, 0.05, 5.321], [8.631, 1.666, 6.274], [7.248, 6.873, 10.869], [0.578, 7.174, 14.294], [9.533, 9.768, 7.823], [9.619, 1.937, 15.493], [4.379, 6.017, 6.06], [0.474, 4.837, 11.193], [1.183, 1.844, 6.899], [1.838, 8.419, 9.607], [8.635, 6.034, 11.145], [5.98, 1.883, 12.699], [5.341, 3.475, 5.801], [5.647, 10.15, 9.542], [6.208, 4.82, 12.901], [3.704, 10.429, 7.576], [3.813, 7.754, 8.029], [4.86, 9.406, 12.078], [10.329, 6.87, 9.452], [9.352, 4.511, 7.466], [2.787, 3.875, 6.163], [1.308, 3.951, 12.262], [4.206, 8.718, 5.682], [7.462, 5.635, 15.589], [10.164, 9.686, 9.298], [7.321, 5.104, 14.078], [4.387, 1.884, 12.306], [6.639, 0.666, 11.812], [7.197, 1.58, 5.523], [7.113, 8.495, 11.143], [3.227, 4.395, 9.19], [6.22, 6.034, 11.819], [8.646, 0.603, 7.516], [3.99, 7.169, 13.334], [1.56, 3.396, 7.11], [2.054, 3.38, 8.655], [3.046, 7.387, 9.388], [2.333, 5.02, 12.984], [3.743, 8.258, 12.158], [3.515, 2.375, 11.054], [3.926, 7.483, 10.732], [7.62, 7.162, 7.822], [9.89, 1.242, 5.28], [4.726, 0.668, 8.606], [6.09, 9.8, 11.106], [3.874, 3.904, 10.58], [8.622, 8.436, 7.819], [0.273, 8.352, 10.004], [7.02, 6.745, 9.269], [3.8, 1.436, 9.747], [4.811, 4.768, 13.745], [9.582, 4.357, 9.062], [0.354, 4.46, 6.831], [3.721, 0.847, 15.179], [4.675, 0.869, 5.346], [4.265, 4.461, 6.515], [6.123, 1.82, 14.323], [3.661, 10.243, 5.951], [2.55, 5.852, 9.271], [8.454, 5.859, 7.237], [10.339, 8.428, 11.544], [5.608, 1.663, 7.683], [6.482, 3.382, 12.232], [6.298, 7.531, 6.935], [1.746, 1.278, 17.181], [6.628, 1.506, 24.718], [0.728, 6.752, 18.876], [5.19, 1.505, 23.192], [8.786, 1.626, 17.231], [10.446, 5.0, 23.188], [6.303, 10.254, 22.905], [9.073, 4.999, 24.656], [3.777, 6.76, 22.712], [10.44, 1.504, 23.189], [8.547, 7.898, 19.045], [5.188, 8.506, 23.197], [3.775, 10.258, 22.709], [7.776, 10.253, 24.29], [9.035, 3.245, 22.704], [6.73, 8.5, 19.477], [7.778, 6.752, 24.29], [7.779, 3.25, 24.288], [5.669, 9.449, 14.945], [7.446, 7.288, 15.568], [3.817, 8.51, 24.669], [5.2, 2.061, 16.082], [8.386, 5.04, 19.095], [9.029, 6.755, 22.705], [2.194, 9.84, 21.04], [5.878, 1.526, 19.23], [1.376, 8.505, 24.717], [2.698, 5.259, 20.682], [2.526, 6.755, 24.294], [9.123, 3.471, 20.424], [6.312, 3.253, 22.896], [6.972, 10.432, 19.488], [0.443, 8.585, 21.095], [3.582, 3.27, 20.603], [1.062, 3.252, 22.897], [6.634, 5.001, 24.717], [0.889, 1.592, 19.172], [5.931, 8.639, 17.587], [4.709, 0.905, 17.626], [2.528, 3.252, 24.291], [0.717, 0.651, 12.997], [5.851, 6.534, 19.183], [1.055, 6.754, 22.904], [5.412, 8.33, 21.032], [1.053, 10.256, 22.903], [1.178, 6.568, 20.708], [2.524, 10.256, 24.293], [9.069, 8.504, 24.66], [3.05, 8.949, 16.99], [0.53, 8.99, 13.272], [3.819, 1.505, 24.666], [3.784, 3.251, 22.708], [4.34, 6.613, 20.552], [6.304, 6.755, 22.906], [1.382, 5.002, 24.717], [10.44, 8.505, 23.189], [5.195, 5.002, 23.193], [6.511, 5.055, 16.75], [9.811, 0.377, 18.349], [2.822, 7.996, 20.52], [9.025, 10.255, 22.703], [10.388, 4.997, 21.066], [4.962, 1.716, 20.989], [6.629, 8.504, 24.72], [1.039, 4.866, 16.656], [2.391, 1.486, 20.641], [1.376, 1.508, 24.718], [10.266, 1.834, 20.886], [6.446, 4.66, 18.748], [9.83, 2.887, 18.515], [3.822, 5.003, 24.662], [9.069, 1.499, 24.662], [9.011, 5.283, 16.01], [0.329, 3.542, 13.513], [2.131, 3.39, 18.8], [1.357, 9.813, 15.184], [2.331, 8.912, 12.501], [10.35, 8.922, 18.777], [1.532, 10.104, 19.229], [2.642, 4.42, 17.36], [9.173, 9.954, 13.948], [6.876, 2.349, 17.341], [7.243, 2.971, 19.904], [2.585, 0.028, 16.25], [9.706, 1.164, 13.765], [10.356, 7.968, 16.871], [1.725, 7.504, 16.13], [5.15, 4.833, 21.087], [3.367, 5.802, 18.069], [2.975, 5.949, 15.4], [7.864, 10.336, 16.454], [8.724, 1.939, 12.64], [9.506, 6.246, 17.865], [6.803, 8.962, 16.076], [4.775, 3.426, 18.913], [1.986, 2.638, 11.597], [0.118, 5.187, 14.666], [3.746, 3.47, 16.294]]}, "structure_after_r2SCAN": {"cell_angstrom": [10.5, 10.5, 30.0], "elements": "Si O O Si Si Si Si O O Si Si O Si O O O O O O Si O O Si O O O O Si O Si O Si O O O O O O Si O O O Si O Si O Si Si O Si O Si Si O O Si O O O O O O O Si O Si O O O O O O O O O Hf Hf Hf O O O Hf O Hf O Hf O Hf Hf Hf O O O Hf O O Hf Hf O O Hf Hf O O O Hf O O Hf O O Hf O O O O O Hf Hf O O Hf O O Hf O O Hf Hf O O O O O O O O O O O Hf O O O O O O O O In O Mo O O O Mo Mo O In O O O O O In Mo O O In O", "tags": "00011000001101010111011001100101111101110100111110001101111001001010101012121222221222212211211211212121112211121121212211221222211121121121112211111111111111111111111111", "positions_angstrom": [[0.76, 0.581, 5.974], [4.452, 4.374, 8.139], [8.65, 3.185, 6.863], [3.634, 5.664, 13.814], [9.934, 5.492, 10.19], [4.683, 7.5, 6.673], [5.706, 1.906, 6.066], [0.191, 9.733, 6.68], [2.17, 0.05, 5.321], [8.631, 1.666, 6.274], [7.331, 6.869, 10.841], [0.799, 7.104, 14.199], [9.533, 9.768, 7.823], [9.743, 1.88, 15.35], [4.379, 6.017, 6.06], [0.561, 4.838, 11.157], [1.183, 1.844, 6.899], [1.884, 8.42, 9.613], [8.713, 6.033, 11.138], [6.122, 1.871, 12.563], [5.341, 3.475, 5.801], [5.661, 10.124, 9.497], [6.328, 4.771, 12.798], [3.704, 10.429, 7.576], [3.813, 7.754, 8.029], [5.001, 9.357, 12.055], [10.374, 6.866, 9.425], [9.352, 4.511, 7.466], [2.787, 3.875, 6.163], [1.38, 3.911, 12.204], [4.206, 8.718, 5.682], [7.623, 5.453, 15.475], [10.18, 9.671, 9.292], [7.464, 4.961, 13.957], [4.513, 1.883, 12.251], [6.758, 0.648, 11.689], [7.197, 1.58, 5.523], [7.231, 8.496, 11.069], [3.23, 4.392, 9.186], [6.304, 6.048, 11.8], [8.646, 0.603, 7.516], [4.066, 7.121, 13.291], [1.56, 3.396, 7.11], [2.054, 3.38, 8.655], [3.076, 7.375, 9.39], [2.412, 4.95, 12.98], [3.864, 8.225, 12.117], [3.588, 2.369, 11.037], [4.018, 7.461, 10.689], [7.62, 7.162, 7.822], [9.89, 1.242, 5.28], [4.726, 0.668, 8.606], [6.18, 9.773, 11.03], [3.906, 3.906, 10.568], [8.622, 8.436, 7.819], [0.318, 8.346, 9.988], [7.046, 6.707, 9.261], [3.82, 1.429, 9.736], [4.928, 4.703, 13.636], [9.582, 4.357, 9.062], [0.354, 4.46, 6.831], [3.966, 0.761, 14.965], [4.675, 0.869, 5.346], [4.265, 4.461, 6.515], [6.352, 1.796, 14.174], [3.661, 10.243, 5.951], [2.559, 5.847, 9.29], [8.454, 5.859, 7.237], [10.425, 8.402, 11.538], [5.608, 1.663, 7.683], [6.604, 3.362, 12.069], [6.298, 7.531, 6.935], [2.05, 1.124, 17.006], [6.89, 1.216, 24.467], [1.014, 6.432, 18.623], [5.451, 1.215, 22.941], [8.975, 1.428, 17.066], [10.707, 4.71, 22.937], [6.564, 9.964, 22.654], [9.334, 4.709, 24.405], [4.038, 6.47, 22.462], [10.702, 1.214, 22.938], [8.79, 7.61, 18.951], [5.449, 8.216, 22.947], [4.036, 9.968, 22.459], [8.037, 9.963, 24.039], [9.296, 2.955, 22.454], [6.966, 8.229, 19.293], [8.04, 6.462, 24.039], [8.04, 2.96, 24.037], [5.809, 9.262, 14.799], [7.607, 7.104, 15.448], [4.078, 8.22, 24.419], [5.401, 1.962, 15.916], [8.584, 4.756, 18.951], [9.29, 6.465, 22.455], [2.446, 9.576, 20.791], [6.11, 1.232, 19.011], [1.638, 8.215, 24.466], [2.941, 4.968, 20.533], [2.787, 6.465, 24.044], [9.351, 3.18, 20.229], [6.573, 2.963, 22.646], [7.239, 10.164, 19.238], [0.68, 8.299, 20.843], [3.808, 2.993, 20.369], [1.323, 2.962, 22.646], [6.895, 4.711, 24.467], [1.125, 1.353, 18.94], [6.136, 8.445, 17.432], [4.902, 0.655, 17.353], [2.789, 2.962, 24.04], [0.963, 0.612, 13.0], [6.125, 6.298, 18.965], [1.316, 6.464, 22.653], [5.626, 8.058, 20.802], [1.314, 9.966, 22.653], [1.415, 6.279, 20.468], [2.785, 9.966, 24.043], [9.33, 8.215, 24.41], [3.389, 8.782, 16.863], [0.692, 8.935, 13.24], [4.08, 1.215, 24.415], [4.045, 2.961, 22.458], [4.555, 6.339, 20.266], [6.565, 6.466, 22.656], [1.643, 4.712, 24.466], [10.701, 8.215, 22.939], [5.456, 4.712, 22.942], [6.683, 4.82, 16.613], [10.068, 0.158, 18.096], [3.054, 7.727, 20.276], [9.286, 9.965, 22.452], [10.636, 4.713, 20.822], [5.193, 1.405, 20.754], [6.89, 8.214, 24.469], [1.235, 4.669, 16.505], [2.641, 1.222, 20.395], [1.637, 1.218, 24.468], [10.514, 1.537, 20.666], [6.646, 4.377, 18.634], [10.075, 2.657, 18.33], [4.083, 4.714, 24.411], [9.33, 1.209, 24.412], [9.175, 5.111, 15.881], [0.396, 3.473, 13.428], [2.352, 3.203, 18.615], [1.7, 9.608, 15.124], [2.462, 8.902, 12.416], [10.522, 8.713, 18.621], [1.751, 9.852, 19.001], [2.845, 4.281, 17.212], [9.368, 9.937, 13.843], [7.066, 2.141, 17.187], [7.482, 2.635, 19.721], [2.966, -0.113, 16.134], [9.9, 1.149, 13.617], [10.511, 7.762, 16.742], [1.93, 7.45, 16.053], [5.441, 4.558, 20.784], [3.644, 5.584, 18.032], [3.163, 5.857, 15.366], [8.043, 10.158, 16.274], [8.959, 1.86, 12.411], [9.716, 5.986, 17.742], [6.97, 8.789, 15.912], [4.993, 3.106, 18.684], [2.059, 2.594, 11.566], [0.31, 5.136, 14.579], [3.926, 3.351, 16.122]]}, "run_times": ["melt and quench of 2 cells with the learned potential PET-MAD, 64 runs (170 atoms): 1,964 to 9,350 s each on 4 vCPUs (AMD EPYC, Intel Xeon).", "r²SCAN relaxation, 128 runs (170 atoms): 116 to 1,309 s each on 16 vCPUs (AMD EPYC, Intel Xeon).", "HSE06 single point, 4 runs (170 atoms): 805 to 995 s each on 16 vCPUs (Intel Xeon)."]}